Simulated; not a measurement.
{"material": "amorphous SiO₂/largely crystalline HfO₂ with an oxide layer of 75% Sr and 25% Sc", "family": "dipole layers between amorphous silica and largely crystalline hafnia", "design": {"dopant": "Sc", "codopant": "Sr", "share": 75}, "added_cations_1e14_per_cm2": {"Sc": 1.81, "Sr": 5.44}, "method": "Learned potentials made this structure. NEP89 quenched the two films, and PET-MAD relaxed them, and then, with every mass set to 25 u, melted the middle of the stack at 5000 K, held it at 3200 K for 4.5 ps, cooled it to 1400 K in 9 ps and then to 100 K, and relaxed it. r²SCAN at 500 eV (PAW, Γ point, dipole correction) then relaxed it for up to 12 steps, towards 0.12 eV/Å. Atoms tagged 0 stayed where the potentials put them, and those tagged 2 moved as one body. The undoped stacks' and crystalline oxides' values were calculated beforehand in the DFT code, with the same PAW files. A threshold shift is the vacuum step of a blank, which is the same stack with a layer of HfO₂, less this stack's.", "check_against_measurements": "This method missed its check: for six elements, differences between mean shifts were 0.32 V off, where 0.25 was allowed and predicting no change gives 0.44. That supports a large change's direction, and not its size. The other quantities are unchecked. Measured with Sc alone, in other stacks: −0.05 V for a whole film of its oxide, with fixed charge taken out (Adachi et al., ECS Transactions 11(4), 157, 2007). Measured with Sr alone, in other stacks: the most negative of five caps of unknown dose (Kirsch et al., Applied Physics Letters, 2008), whose shifts were 0.25 to 0.6 V in size (Sivasubramani et al., VLSI Symposium 2007).", "limits": "There is no silicon channel, gate metal or fixed charge, and the layer was put at the interface by hand. The potentials have no explicit long-range electrostatics. PET-MAD's energies favour large dipoles more than r²SCAN's do, so it probably exaggerates differences between layers. The slab's free faces can set its gap. The melt's height is fixed by an assumed volume for each oxide, which the added thickness mostly repeats.", "note": "This is one small glass. Its step scatters from glass to glass by 0.6 to 1.2 V, depending on the layer, so only the mean of many is a prediction. A state's shares are as the DFT code divides it among the atoms, and another division would give other shares.", "zero_of_the_shifts": "The blank only adds HfO₂ to HfO₂, which should shift nothing, yet its vacuum step lies 0.26 ± 0.05 V from that of the stack with no layer, for an unknown cause. So the zero of these shifts is unsure by about that much, and those from the blank were mostly more negative than the measured ones.", "threshold_shift_of_all_cells_V": {"mean": -0.955, "standard_error": 0.077, "cells": 127, "mean_from_the_stack_with_no_layer": -0.691}, "r2SCAN": {"vacuum_step_hafnia_less_silica_eV": -0.192, "slab_gap_eV": 4.414, "highest_filled_state_shares": {"O": 0.95, "Si": 0.0, "Hf": 0.03, "Sr": 0.0, "Sc": 0.01}, "lowest_empty_state_shares": {"O": 0.7, "Si": 0.23, "Hf": 0.02, "Sr": 0.05, "Sc": 0.01}, "threshold_shift_V": -1.203, "largest_force_left_eV_per_angstrom": 0.074, "dopants": {"Sc": {"effective_coordination_number": 4.87, "oxygen_bond_angstrom": 2.096, "share_of_its_oxygens_on_Si": 0.27, "share_of_its_oxygens_on_Hf": 0.73}, "Sr": {"effective_coordination_number": 5.9, "oxygen_bond_angstrom": 2.556, "share_of_its_oxygens_on_Si": 0.67, "share_of_its_oxygens_on_Hf": 0.53}}, "Si_O_Si_bridges": 41, "oxygens_on_one_Si": 15, "O_O_bonds": 0}, "structure_from_the_learned_potentials": {"cell_angstrom": [10.5, 10.5, 29.0], "elements": "O O Si O Si O O O O O Si Si O O O O O O O Si O O Si O O O O O Si O O O O Si O Si O Si O O Si O O O Si O O O Si O Si Si Si Si Si O O O O O O O O O Si Si Si Si O Si O Si O O O Hf O O O O O O O Hf Hf O O O O O Hf Hf O O O O O O Hf Hf O O Hf O Hf O O Hf Hf O Hf Hf O O Hf O Hf O O Hf O O O O O O Hf O Hf O O Hf O O O Hf O Hf Hf O O Hf Hf O Sr O Sc O O Sr O Sr Sr O O O O O Sr Sr Sc", "tags": "11101100100001111100010011001010101110101001101101000000001100000111111121221212111222211121221111211111122112211222122221212222112211121122211211111111111111111", "positions_angstrom": [[1.256, 3.643, 11.825], [10.292, 4.721, 9.581], [1.336, 0.779, 9.301], [2.556, 7.418, 8.691], [8.302, 2.51, 12.601], [6.14, 7.125, 14.572], [2.048, 0.667, 7.864], [3.734, 3.728, 5.931], [1.374, 9.681, 9.802], [0.396, 8.59, 7.647], [4.088, 7.032, 8.341], [5.14, 9.681, 6.812], [4.251, 5.845, 7.253], [9.007, 0.981, 13.369], [4.557, 8.11, 12.116], [7.98, 9.126, 14.558], [0.203, 7.34, 9.86], [0.5, 6.176, 12.022], [7.866, 5.01, 7.542], [4.957, 4.532, 6.615], [5.914, 10.472, 8.013], [8.133, 0.021, 9.431], [1.022, 4.642, 8.504], [4.654, 8.32, 7.551], [5.759, 3.005, 17.649], [6.434, 8.736, 10.173], [7.579, 8.41, 7.842], [7.849, 2.363, 8.281], [0.725, 3.313, 13.316], [9.134, 9.117, 5.77], [1.251, 4.263, 14.524], [1.551, 3.405, 7.592], [7.028, 4.406, 9.845], [1.189, 8.236, 8.995], [6.308, 6.308, 11.638], [10.239, 5.978, 10.65], [7.554, 4.132, 12.325], [7.139, 3.821, 8.361], [5.184, 9.96, 14.63], [9.204, 5.132, 5.399], [2.488, 3.338, 10.797], [6.347, 9.361, 5.736], [3.873, 10.435, 6.139], [2.267, 4.586, 9.62], [5.552, 7.617, 10.975], [7.524, 7.031, 5.655], [3.812, 3.77, 11.556], [10.312, 1.362, 9.173], [2.306, 0.413, 6.281], [2.222, 1.836, 10.175], [7.704, 5.474, 5.993], [7.001, 9.549, 8.837], [0.225, 5.644, 5.786], [2.143, 3.384, 6.051], [7.676, 8.526, 6.217], [5.615, 3.677, 7.832], [6.231, 4.824, 5.586], [2.024, 1.841, 5.547], [4.738, 6.793, 9.78], [8.559, 2.142, 10.984], [0.423, 7.21, 5.33], [0.58, 5.734, 7.38], [1.295, 9.807, 5.615], [1.266, 4.502, 5.222], [0.193, 8.676, 6.055], [10.48, 0.753, 14.185], [7.424, 5.214, 11.163], [8.715, 1.539, 9.491], [8.666, 6.221, 10.921], [7.613, 7.578, 15.05], [8.812, 6.727, 14.416], [5.637, 4.277, 16.618], [9.181, 6.827, 21.944], [2.35, 7.75, 19.036], [7.432, 9.58, 23.717], [5.684, 8.291, 23.338], [0.424, 0.158, 20.178], [2.186, 4.307, 21.754], [3.673, 7.142, 16.379], [3.936, 1.897, 23.776], [5.878, 0.296, 18.07], [0.374, 9.702, 14.032], [4.166, 4.256, 15.901], [9.188, 3.048, 23.342], [0.433, 0.463, 22.243], [5.69, 4.299, 21.757], [0.437, 1.897, 23.771], [4.088, 5.515, 20.059], [9.083, 3.017, 17.714], [10.393, 1.124, 15.764], [9.182, 8.292, 23.336], [7.323, 6.799, 18.476], [3.929, 9.581, 23.712], [7.433, 7.139, 23.764], [5.679, 5.424, 17.878], [1.766, 0.025, 17.789], [2.328, 5.314, 18.0], [7.666, 8.339, 19.632], [7.433, 5.708, 22.237], [7.466, 1.609, 17.985], [7.265, 1.366, 16.021], [3.922, 2.896, 19.676], [5.823, 9.642, 19.621], [6.804, 4.434, 15.58], [2.487, 5.574, 15.611], [3.931, 7.141, 23.763], [3.934, 4.336, 23.709], [2.117, 3.805, 19.469], [9.172, 9.698, 19.676], [0.429, 9.582, 23.708], [3.932, 5.71, 22.237], [6.926, 0.375, 14.442], [7.329, 5.487, 20.072], [7.438, 1.895, 23.778], [3.934, 0.463, 22.25], [0.435, 4.338, 23.705], [3.89, 6.696, 18.32], [5.687, 9.55, 21.759], [2.184, 6.83, 21.94], [5.688, 3.045, 23.344], [2.186, 1.577, 21.955], [9.082, 0.306, 18.029], [5.683, 6.823, 21.947], [7.752, 7.59, 16.684], [2.181, 9.553, 21.754], [9.186, 4.302, 21.754], [2.186, 3.049, 23.34], [5.687, 1.574, 21.962], [2.055, 9.67, 19.51], [7.455, 0.34, 20.139], [9.184, 1.578, 21.958], [7.435, 0.46, 22.25], [10.376, 8.382, 18.731], [1.94, 2.788, 17.73], [6.824, 1.99, 13.182], [2.182, 8.293, 23.333], [0.504, 5.419, 20.04], [5.576, 3.997, 19.665], [0.433, 5.712, 22.232], [7.438, 4.336, 23.712], [9.178, 9.553, 21.757], [9.149, 4.055, 19.532], [0.608, 6.566, 18.359], [0.434, 7.142, 23.759], [5.39, 4.24, 13.494], [0.297, 2.883, 19.686], [0.306, 1.697, 17.728], [3.275, 6.325, 13.971], [9.578, 3.391, 13.337], [10.202, 9.132, 16.298], [5.432, 7.893, 18.716], [3.821, 1.401, 17.27], [9.252, 4.67, 15.623], [7.376, 2.96, 19.661], [1.102, 1.744, 13.526], [0.778, 6.554, 16.344], [9.161, 5.722, 18.2], [3.9, 10.365, 19.984], [9.635, 8.201, 12.712], [2.86, 6.194, 11.668], [4.495, 8.053, 14.366]]}, "structure_after_r2SCAN": {"cell_angstrom": [10.5, 10.5, 29.0], "elements": "O O Si O Si O O O O O Si Si O O O O O O O Si O O Si O O O O O Si O O O O Si O Si O Si O O Si O O O Si O O O Si O Si Si Si Si Si O O O O O O O O O Si Si Si Si O Si O Si O O O Hf O O O O O O O Hf Hf O O O O O Hf Hf O O O O O O Hf Hf O O Hf O Hf O O Hf Hf O Hf Hf O O Hf O Hf O O Hf O O O O O O Hf O Hf O O Hf O O O Hf O Hf Hf O O Hf Hf O Sr O Sc O O Sr O Sr Sr O O O O O Sr Sr Sc", "tags": "11101100100001111100010011001010101110101001101101000000001100000111111121221212111222211121221111211111122112211222122221212222112211121122211211111111111111111", "positions_angstrom": [[1.223, 3.56, 11.754], [10.266, 4.666, 9.54], [1.338, 0.767, 9.296], [2.556, 7.418, 8.691], [8.246, 2.397, 12.533], [6.04, 6.91, 14.474], [2.048, 0.667, 7.864], [3.734, 3.728, 5.931], [1.364, 9.676, 9.798], [0.396, 8.59, 7.647], [4.088, 7.032, 8.341], [5.14, 9.681, 6.812], [4.251, 5.845, 7.253], [8.926, 0.806, 13.202], [4.518, 8.051, 12.08], [7.841, 8.929, 14.356], [0.233, 7.293, 9.846], [0.442, 6.08, 11.993], [7.866, 5.01, 7.542], [4.957, 4.532, 6.615], [5.914, 10.472, 8.013], [8.16, 0.001, 9.393], [1.022, 4.642, 8.504], [4.654, 8.32, 7.551], [5.707, 2.698, 17.439], [6.431, 8.734, 10.174], [7.579, 8.41, 7.842], [7.849, 2.363, 8.281], [0.682, 3.113, 13.208], [9.134, 9.117, 5.77], [1.235, 4.003, 14.436], [1.551, 3.405, 7.592], [6.981, 4.387, 9.839], [1.189, 8.236, 8.995], [6.328, 6.299, 11.623], [10.219, 5.92, 10.606], [7.563, 4.08, 12.29], [7.139, 3.821, 8.361], [5.072, 9.808, 14.558], [9.204, 5.132, 5.399], [2.485, 3.318, 10.759], [6.347, 9.361, 5.736], [3.873, 10.435, 6.139], [2.254, 4.596, 9.611], [5.547, 7.59, 10.964], [7.524, 7.031, 5.655], [3.806, 3.768, 11.496], [10.322, 1.354, 9.138], [2.306, 0.413, 6.281], [2.251, 1.817, 10.136], [7.704, 5.474, 5.993], [7.001, 9.549, 8.837], [0.225, 5.644, 5.786], [2.143, 3.384, 6.051], [7.676, 8.526, 6.217], [5.615, 3.677, 7.832], [6.231, 4.824, 5.586], [2.024, 1.841, 5.547], [4.763, 6.766, 9.755], [8.545, 2.122, 10.919], [0.423, 7.21, 5.33], [0.58, 5.734, 7.38], [1.295, 9.807, 5.615], [1.266, 4.502, 5.222], [0.193, 8.676, 6.055], [10.405, 0.545, 13.991], [7.418, 5.18, 11.153], [8.724, 1.523, 9.449], [8.642, 6.186, 10.82], [7.527, 7.378, 14.884], [8.708, 6.546, 14.194], [5.6, 3.997, 16.45], [9.122, 6.448, 21.731], [2.292, 7.422, 18.882], [7.372, 9.201, 23.505], [5.624, 7.912, 23.125], [0.363, -0.161, 19.97], [2.126, 3.928, 21.542], [3.601, 6.939, 16.249], [3.876, 1.518, 23.564], [5.839, -0.027, 17.866], [0.307, 9.498, 13.818], [4.142, 4.045, 15.711], [9.128, 2.669, 23.13], [0.373, 0.084, 22.031], [5.63, 3.92, 21.545], [0.378, 1.518, 23.558], [3.995, 5.149, 19.852], [9.029, 2.718, 17.524], [10.349, 0.889, 15.567], [9.122, 7.913, 23.124], [7.272, 6.483, 18.274], [3.869, 9.202, 23.499], [7.373, 6.76, 23.552], [5.62, 5.122, 17.708], [1.704, -0.289, 17.585], [2.272, 5.025, 17.762], [7.622, 8.019, 19.413], [7.374, 5.329, 22.025], [7.424, 1.292, 17.812], [7.221, 1.1, 15.839], [3.871, 2.555, 19.444], [5.771, 9.316, 19.412], [6.793, 4.204, 15.447], [2.437, 5.345, 15.474], [3.871, 6.762, 23.551], [3.874, 3.957, 23.497], [2.076, 3.499, 19.256], [9.118, 9.386, 19.467], [0.369, 9.203, 23.496], [3.872, 5.331, 22.025], [6.81, 0.201, 14.251], [7.276, 5.154, 19.857], [7.378, 1.516, 23.566], [3.874, 0.084, 22.037], [0.375, 3.959, 23.493], [3.836, 6.39, 18.172], [5.628, 9.171, 21.547], [2.124, 6.45, 21.727], [5.628, 2.666, 23.132], [2.126, 1.198, 21.743], [9.043, 0.001, 17.818], [5.623, 6.444, 21.735], [7.736, 7.358, 16.509], [2.121, 9.174, 21.541], [9.126, 3.923, 21.542], [2.127, 2.67, 23.127], [5.627, 1.195, 21.75], [1.985, 9.348, 19.304], [7.404, 0.012, 19.923], [9.124, 1.199, 21.746], [7.375, 0.081, 22.038], [10.346, 8.093, 18.523], [1.902, 2.494, 17.524], [6.755, 1.897, 13.063], [2.123, 7.914, 23.121], [0.457, 5.084, 19.822], [5.524, 3.654, 19.461], [0.373, 5.333, 22.02], [7.378, 3.957, 23.5], [9.118, 9.174, 21.545], [9.101, 3.742, 19.325], [0.555, 6.275, 18.172], [0.374, 6.763, 23.547], [5.355, 4.221, 13.394], [0.255, 2.563, 19.47], [0.26, 1.419, 17.541], [3.229, 6.147, 13.854], [9.543, 3.214, 13.274], [10.167, 8.88, 16.103], [5.38, 7.571, 18.528], [3.779, 1.068, 17.1], [9.214, 4.515, 15.468], [7.322, 2.631, 19.466], [1.022, 1.529, 13.299], [0.709, 6.318, 16.156], [9.113, 5.427, 17.999], [3.841, 10.018, 19.762], [9.463, 8.102, 12.541], [2.796, 6.214, 11.595], [4.402, 7.881, 14.352]]}, "run_times": ["melt and quench of 2 cells with the learned potential PET-MAD, 64 runs (161 atoms): 1,983 to 5,101 s each on 4 vCPUs (AMD EPYC, Intel Xeon).", "r²SCAN relaxation, 127 runs (161 atoms): 94 to 748 s each on 16 vCPUs (AMD EPYC, Intel Xeon).", "HSE06 single point, 4 runs (161 atoms): 388 to 964 s each on 16 vCPUs (AMD EPYC, Intel Xeon)."]}